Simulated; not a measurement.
{"formula": "Rb2PdBr4Cl2", "space_group": "I4/mmm", "property": "effective masses", "method": {"name": "r²SCAN+rVV10 without spin–orbit coupling or phonons, as the bare bands' conductivity masses, averaged over each edge's carriers at 300 K", "program": "The DFT code and BoltzTraP2 26.3.1"}, "notes": ["A carrier's mass is the harmonic mean over directions.", "The distance to the next band is the least at one k-point, among the states within 0.1 eV of the edge.", "Values are capped at 50 mₑ. A heavier mass is only rough, and the interpolation's noise can make it far too light.", "Coordinates of k are in the reciprocal axes of the conventional cell."], "caution": "Some of these results are doubtful; see the notes after them.", "structure": {"cell": {"a": 7.169, "c": 10.181}, "sites": [["Rb", "4d", 0, 0.5, 0.25], ["Pd", "2a", 0, 0, 0], ["Br", "8h", 0.2448, 0.2448, 0], ["Cl", "4e", 0, 0, 0.2294]], "relaxed_in": "r²SCAN+rVV10", "starting_structure": "a calculated one from the Alexandria database"}, "values": {"electron_mass_mₑ": 0.52, "electron_masses_by_direction_mₑ": {"in the ab plane": 0.43, "along c": 0.87}, "electron_density_of_states_mass_mₑ": 0.83, "effective_density_of_conduction_states_at_300_K_per_cm3": 1.9e+19, "conduction_bottom_at": "zone-boundary point k = (0.5, 0.5, 0)", "distance_to_the_next_conduction_band_eV": 0.96, "hole_mass_mₑ": 1.1, "hole_masses_by_direction_mₑ": {"in the ab plane": 0.72, "along c": "over 50"}, "hole_density_of_states_mass_mₑ": 2.4, "effective_density_of_valence_states_at_300_K_per_cm3": 9.1e+19, "valence_top_at": "Γ", "distance_to_the_next_valence_band_eV": 0.33}, "ground_state": {"method": "r²SCAN+rVV10", "program": "dft", "energy_above_hull_meV_per_atom": 4, "magnetic_order": "none"}, "notes_on_the_results": {"notes": ["Holes, whose edge lies at Γ: 0.72 mₑ in the ab plane and 90 along c, with a harmonic mean of 1.08. Their density-of-states mass, with all bands and valleys, is 2.37 mₑ. At the edge's own wavevector, the next band lies 0.41 eV lower. Among the states within 0.1 eV of the edge, that vertical distance falls to about 0.33 eV.", "The gap of these bands, 0.50 eV, is well under HSE06's with spin–orbit coupling, 1.20, so their edges may be other states than the real ones, or have other shapes.", "The remaining notes are on the crystal's structure and ground state.", "In r²SCAN+rVV10, a gap as narrow as this crystal's is often half the real one, or less."], "on_the_method": {"known_error": "These bands' gap is far from HSE06's, which our tests don't cover, and a light band's mass can then be off by a factor of two or more."}}, "run_times": {"this_property": ["r²SCAN+rVV10 single point with band energies, 2 runs (9 atoms, 5×5×5 k-mesh): 14 s (bands at 27 k-points) and 16 s (bands at 29 k-points) on 4 vCPUs (Intel Xeon).", "r²SCAN+rVV10 single point with band energies, 4 runs (9 atoms, 5×5×5 k-mesh): from 7 s (bands at 150 k-points) to 27 s (bands at 246 k-points) on 16 vCPUs (AMD EPYC), summing to 51 s.", "BoltzTraP2, band interpolation and Boltzmann transport (9 atoms, 6 bands, 416 irreducible k-points): 18 s on 4 vCPUs (AMD EPYC).", "Together these used 17 vCPU-minutes."]}}